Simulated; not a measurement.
{"material": "amorphous In₃₈Zn₃₆Ga₂₆ oxide", "family": "amorphous oxide semiconductors", "design": {"base": "In", "second": "Zn", "second_percent": 36, "third": "Ga", "third_percent": 26, "fourth": null, "fourth_percent": 0}, "nominal_atomic_percent": {"Ga": 11.21, "In": 16.38, "O": 56.9, "Zn": 15.52}, "method": "One cell of this glass, which learned potentials quenched from the melt and DFT then relaxed. One cell's values scatter about the glass's. Springs kept the hot anions from pairing. So fast a quench leaves more disorder than a real glass has, and the composition may really crystallise or unmix. VASP then calculated the cells in r²SCAN+rVV10 at one k-point, without spin. A cell counts as relaxed if no force is over 0.15 eV/Å. A learned potential proposes how the ions follow a strain or a field, and directions in which it slides are pinned. That can leave one cell's modulus a fifth too high. The moduli are Voigt's averages, an upper bound. Neighbours are counted within 1.32 times the cation's usual distance to its three nearest anions, and their means are over the cations. The mean bond length averages each kind of bond's median. The formation energy is from the elements' crystals and molecules, whose runs had their own cutoff and k-meshes, with no correction. The electrons' responses are plain r²SCAN's. ε∞ is from our DFT code, by perturbation theory on a 3×3×3 mesh, with the cells as VASP had relaxed them. The ions' part of κ is VASP's, with Born charges from a finite field at one k-point. The spectrum is VASP's, of independent electrons on a 3×3×3 mesh, with the empty bands raised by HSE06's shift. Tauc's line is fitted where α is 30,000 to 200,000 per cm, and no gap is given where it ends well below the cells' lowest transitions. The index is at 633 nm, from our DFT code's ε∞, with that spectrum's dispersion.", "check_against_measurements": {"summary": "Against measurements on dense films and bulk glasses of oxides and oxynitrides, this method's mean error, and its root-mean-square error in a change, were: density 1% low and 5% (45 cases); Young's modulus 18% low and 21% (29 cases); index 1% high and 3% (34 cases); dielectric constant κ 3% low and 37% (76 cases); Tauc gap 13% low and 23% (31 cases, and 1 with no value). Over amorphous materials of all sorts, they were 1% high and 2% for 50 bond lengths, and 1% high and 13% for 53 coordination numbers. No formation energy or thermal conductivity was compared. Those cases had ε∞ from VASP's finite field at one k-point, so the index and κ with our DFT code's ε∞ haven't been compared with measurements.", "properties": {"density": {"bar": "met", "least_change_taken_as_resolved": "12%"}, "Young's modulus": {"bar": "missed, with an error in a change of 21% (23% among films), against a bar of 11% and 64% for predicting no change", "least_change_taken_as_resolved": "26%"}, "refractive index": {"bar": "missed, with an error in a change of 4.1% among films, against a bar of 3.5% and 19% for predicting no change", "least_change_taken_as_resolved": "7%"}, "dielectric constant κ": {"bar": "missed, with an error in a change of 37% (45% among films), against a bar of 15% and 90% for predicting no change", "least_change_taken_as_resolved": "57%"}, "mean bond length": {"bar": "missed, with an error in a change of 2.7% among films, against a bar of 2% and 22% for predicting no change", "least_change_taken_as_resolved": "4%"}, "mean coordination number": {"bar": "missed, with an error in a change of 13% (15% among films), against a bar of 10% and 69% for predicting no change", "least_change_taken_as_resolved": "17%"}}}, "atoms_in_the_cell": {"Ga": 11, "In": 17, "O": 58, "Zn": 16}, "density_g_per_cm3": 6.269, "youngs_modulus_gpa": 118.71, "mean_coordination": 4.909, "mean_bond_length_angstrom": 2.045, "formation_energy_ev_per_atom": -1.791, "static_dielectric_constant": 14.89, "refractive_index": 2.12, "bulk_modulus_gpa": 112.354, "shear_modulus_gpa": 44.833, "electronic_dielectric_constant": 4.267, "hse06_gap_between_levels_at_gamma_ev": 2.43, "failures": [], "structure_from_the_learned_potential": {"cubic_cell_side_angstrom": 10.789, "positions_angstrom": {"Ga": [[8.725, 9.815, 3.932], [2.603, 0.979, 6.122], [9.655, 8.198, 9.852], [6.589, 4.652, 4.898], [8.903, 1.329, 5.814], [0.606, 7.577, 3.111], [2.064, 6.668, 5.985], [0.269, 3.636, 6.081], [4.615, 7.803, 0.552], [4.765, 8.588, 6.174], [5.788, 4.022, 8.075]], "In": [[8.82, 0.479, 10.636], [8.186, 2.342, 2.609], [1.401, 6.161, 0.32], [3.879, 6.467, 3.472], [0.622, 1.394, 3.132], [5.521, 0.93, 5.271], [3.043, 9.752, 3.32], [3.558, 3.877, 5.954], [3.071, 1.324, 0.732], [9.011, 3.381, 8.533], [9.243, 5.571, 4.301], [0.476, 9.567, 5.777], [1.927, 8.692, 8.552], [7.949, 9.789, 7.285], [5.981, 10.64, 1.795], [2.088, 3.741, 8.718], [10.227, 6.257, 7.747]], "O": [[5.741, 5.841, 8.477], [10.354, 8.909, 3.917], [5.493, 6.092, 0.585], [10.734, 5.514, 5.777], [0.179, 4.239, 8.053], [2.605, 5.292, 4.7], [1.626, 10.697, 1.897], [3.805, 2.208, 4.709], [6.092, 8.921, 0.404], [9.351, 9.347, 0.534], [7.573, 10.515, 9.169], [9.375, 2.915, 6.494], [4.149, 0.492, 2.346], [1.689, 0.176, 4.662], [0.452, 9.764, 9.611], [0.744, 7.783, 6.841], [3.475, 7.917, 9.883], [5.154, 7.152, 5.02], [7.233, 1.259, 0.914], [7.235, 0.875, 6.382], [8.393, 5.37, 8.43], [7.438, 9.49, 2.707], [5.694, 3.824, 6.236], [2.054, 7.874, 4.291], [1.848, 1.937, 9.85], [1.81, 2.69, 1.885], [0.412, 7.135, 9.465], [0.028, 4.583, 0.212], [8.852, 7.996, 8.156], [4.679, 2.948, 1.025], [8.553, 6.869, 0.075], [4.516, 0.317, 10.192], [7.601, 6.059, 5.643], [8.067, 3.86, 4.076], [6.367, 1.566, 3.437], [4.144, 3.219, 8.305], [5.34, 4.726, 3.483], [2.721, 5.502, 1.959], [9.819, 10.746, 6.706], [4.571, 9.858, 4.838], [7.897, 8.989, 5.334], [4.11, 8.192, 2.271], [1.706, 10.55, 7.34], [9.262, 0.835, 4.043], [7.747, 4.067, 1.181], [10.665, 5.877, 2.823], [4.239, 0.681, 6.932], [6.951, 3.087, 9.114], [3.292, 7.882, 7.04], [7.816, 6.675, 2.902], [9.948, 1.799, 9.491], [6.037, 8.676, 7.558], [2.709, 5.361, 7.272], [0.389, 3.2, 4.242], [9.911, 1.644, 1.54], [2.888, 5.194, 9.981], [1.838, 2.645, 6.67], [1.085, 7.905, 1.398]], "Zn": [[4.36, 1.355, 8.676], [9.314, 5.317, 1.072], [6.6, 5.36, 2.097], [7.827, 8.143, 1.373], [5.812, 9.781, 9.417], [7.093, 5.925, 9.983], [3.849, 6.408, 8.583], [0.598, 0.718, 8.671], [7.181, 6.854, 7.421], [4.705, 2.618, 2.986], [3.991, 4.687, 0.692], [0.573, 9.64, 0.762], [6.414, 2.846, 0.147], [6.911, 7.636, 4.376], [1.497, 4.364, 3.076], [0.37, 2.709, 0.376]]}}, "structure_relaxed_by_dft": {"cubic_cell_side_angstrom": 10.752, "positions_angstrom": {"Ga": [[8.699, 9.78, 3.912], [2.605, 0.971, 6.095], [9.627, 8.194, 9.838], [6.578, 4.629, 4.878], [8.874, 1.354, 5.791], [0.615, 7.547, 3.077], [1.995, 6.62, 5.951], [0.267, 3.637, 6.064], [4.603, 7.768, 0.546], [4.724, 8.56, 6.168], [5.767, 4.0, 8.045]], "In": [[8.81, 0.48, 10.612], [8.158, 2.334, 2.596], [1.42, 6.147, 0.302], [3.875, 6.444, 3.474], [0.62, 1.395, 3.125], [5.497, 0.94, 5.26], [3.03, 9.718, 3.306], [3.539, 3.856, 5.943], [3.056, 1.31, 0.735], [8.978, 3.389, 8.522], [9.226, 5.561, 4.281], [0.457, 9.546, 5.753], [1.896, 8.665, 8.531], [7.939, 9.767, 7.274], [5.947, 10.582, 1.777], [2.06, 3.724, 8.699], [10.163, 6.259, 7.717]], "O": [[5.707, 5.826, 8.435], [10.339, 8.896, 3.866], [5.494, 6.064, 0.572], [10.74, 5.533, 5.743], [0.164, 4.247, 8.021], [2.597, 5.249, 4.666], [1.632, 10.669, 1.885], [3.767, 2.184, 4.704], [6.096, 8.875, 0.396], [9.305, 9.32, 0.596], [7.562, 10.482, 9.155], [9.312, 2.951, 6.47], [4.138, 0.504, 2.357], [1.676, 0.172, 4.638], [0.376, 9.738, 9.569], [0.706, 7.778, 6.817], [3.437, 7.893, 9.862], [5.15, 7.118, 5.021], [7.21, 1.238, 0.928], [7.218, 0.846, 6.346], [8.343, 5.362, 8.411], [7.332, 9.411, 2.778], [5.677, 3.777, 6.203], [2.056, 7.834, 4.276], [1.859, 1.9, 9.799], [1.82, 2.687, 1.882], [0.422, 7.117, 9.427], [0.054, 4.561, 0.179], [8.81, 7.981, 8.144], [4.662, 2.918, 1.004], [8.539, 6.845, 0.079], [4.482, 0.272, 10.18], [7.597, 6.025, 5.629], [8.062, 3.848, 4.048], [6.352, 1.578, 3.444], [4.114, 3.207, 8.271], [5.323, 4.705, 3.461], [2.734, 5.511, 1.938], [9.822, 0.019, 6.731], [4.545, 9.826, 4.826], [7.98, 8.91, 5.358], [4.119, 8.173, 2.276], [1.715, 10.493, 7.316], [9.244, 0.832, 4.024], [7.738, 4.041, 1.163], [10.64, 5.844, 2.786], [4.235, 0.662, 6.929], [6.931, 3.044, 9.071], [3.256, 7.844, 7.028], [7.806, 6.652, 2.9], [9.919, 1.811, 9.46], [6.011, 8.662, 7.544], [2.668, 5.333, 7.239], [0.373, 3.194, 4.225], [9.887, 1.634, 1.532], [2.893, 5.167, 9.938], [1.81, 2.619, 6.665], [1.106, 7.894, 1.37]], "Zn": [[4.284, 1.346, 8.68], [9.305, 5.291, 1.053], [6.596, 5.339, 2.079], [7.81, 8.109, 1.393], [5.791, 9.738, 9.37], [7.066, 5.938, 9.937], [3.822, 6.393, 8.533], [0.537, 0.715, 8.564], [7.135, 6.844, 7.375], [4.685, 2.613, 2.975], [3.993, 4.662, 0.684], [0.562, 9.631, 0.763], [6.395, 2.818, 0.134], [6.89, 7.648, 4.361], [1.508, 4.348, 3.049], [0.375, 2.686, 0.355]]}}, "run_times": ["r²SCAN response to a field in our DFT code, 4 runs (100 to 102 atoms): 27 to 29 s each on one H100."]}